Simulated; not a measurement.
{"material": "amorphous Ta₅₆Ti₃₆Nb₈ oxide", "family": "optical oxide films and glasses", "design": {"base": "Ta", "second": "Nb", "second_percent": 8, "third": "Ti", "third_percent": 36, "fourth": null, "fourth_percent": 0}, "nominal_atomic_percent": {"Nb": 2.41, "O": 69.88, "Ta": 16.87, "Ti": 10.84}, "method": "One cell of this glass, which learned potentials quenched from the melt and DFT then relaxed. One cell's values scatter about the glass's. Springs kept the hot anions from pairing. So fast a quench leaves more disorder than a real glass has, and the composition may really crystallise or unmix. VASP then calculated the cells in r²SCAN+rVV10 at one k-point, without spin. A cell counts as relaxed if no force is over 0.15 eV/Å. A learned potential proposes how the ions follow a strain or a field, and directions in which it slides are pinned. That can leave one cell's modulus a fifth too high. The moduli are Voigt's averages, an upper bound. Neighbours are counted within 1.32 times the cation's usual distance to its three nearest anions, and their means are over the cations. The mean bond length averages each kind of bond's median. The formation energy is from the elements' crystals and molecules, whose runs had their own cutoff and k-meshes, with no correction. The electrons' responses are plain r²SCAN's. The spectrum is of independent electrons on a finer mesh, with the empty bands raised by HSE06's shift. Tauc's line is fitted where α is 30,000 to 200,000 per cm, and no gap is given where it ends well below the cells' lowest transitions. The index is at 633 nm, from ε∞ in a finite field, with that spectrum's dispersion.", "check_against_measurements": {"summary": "Against measurements on dense films and bulk glasses of oxides and oxynitrides, this method's mean error, and its root-mean-square error in a change, were: density 1% low and 5% (45 cases); Young's modulus 18% low and 21% (29 cases); index 1% high and 3% (34 cases); dielectric constant κ 3% low and 37% (76 cases); Tauc gap 13% low and 23% (31 cases, and 1 with no value). Over amorphous materials of all sorts, they were 1% high and 2% for 50 bond lengths, and 1% high and 13% for 53 coordination numbers. No formation energy or thermal conductivity was compared.", "properties": {"density": {"bar": "met", "least_change_taken_as_resolved": "12%"}, "Young's modulus": {"bar": "missed, with an error in a change of 21% (23% among films), against a bar of 11% and 64% for predicting no change", "least_change_taken_as_resolved": "26%"}, "refractive index": {"bar": "missed, with an error in a change of 4.1% among films, against a bar of 3.5% and 19% for predicting no change", "least_change_taken_as_resolved": "7%"}, "dielectric constant κ": {"bar": "missed, with an error in a change of 37% (45% among films), against a bar of 15% and 90% for predicting no change", "least_change_taken_as_resolved": "57%"}, "Tauc gap": {"bar": "missed, with an error in a change of 23%, against a bar of 9% and 39% for predicting no change", "least_change_taken_as_resolved": "26%"}, "mean bond length": {"bar": "missed, with an error in a change of 2.7% among films, against a bar of 2% and 22% for predicting no change", "least_change_taken_as_resolved": "4%"}, "mean coordination number": {"bar": "missed, with an error in a change of 13% (15% among films), against a bar of 10% and 69% for predicting no change", "least_change_taken_as_resolved": "17%"}}}, "atoms_in_the_cell": {"Nb": 2, "O": 72, "Ta": 18, "Ti": 11}, "density_g_per_cm3": 6.081, "youngs_modulus_gpa": 92.289, "mean_coordination": 5.613, "mean_bond_length_angstrom": 1.939, "formation_energy_ev_per_atom": -3.065, "bulk_modulus_gpa": 71.31, "shear_modulus_gpa": 35.93, "failures": [], "structure_from_the_learned_potential": {"cubic_cell_side_angstrom": 11.334, "positions_angstrom": {"Nb": [[8.616, 2.656, 7.329], [8.015, 10.64, 10.235]], "O": [[1.244, 10.174, 6.771], [3.051, 4.484, 2.252], [7.057, 1.387, 7.19], [9.978, 3.517, 6.194], [6.322, 9.737, 10.043], [3.156, 6.891, 3.176], [8.242, 9.175, 0.408], [3.453, 10.42, 5.955], [8.417, 2.281, 2.465], [0.333, 8.653, 10.821], [2.477, 5.686, 9.086], [9.749, 5.935, 4.561], [8.038, 3.403, 9.0], [1.787, 8.455, 8.726], [0.099, 6.012, 10.151], [0.613, 8.736, 3.964], [5.911, 5.788, 5.819], [9.819, 10.857, 10.89], [1.427, 1.33, 0.773], [6.627, 7.193, 10.812], [0.489, 6.242, 2.775], [7.153, 7.878, 8.086], [4.547, 8.552, 7.699], [10.08, 2.111, 8.684], [7.708, 7.459, 5.72], [9.583, 8.092, 9.083], [0.439, 10.31, 1.532], [7.727, 11.123, 4.608], [6.93, 8.946, 2.92], [2.43, 7.68, 5.855], [7.486, 3.826, 6.393], [6.474, 9.814, 6.309], [3.398, 1.644, 2.292], [7.11, 0.114, 1.903], [1.345, 1.964, 9.133], [8.048, 6.554, 2.034], [5.467, 3.558, 9.745], [10.316, 2.162, 0.088], [9.929, 4.496, 1.869], [5.169, 7.56, 1.539], [7.67, 4.05, 0.535], [3.531, 3.6, 7.931], [5.846, 2.417, 3.336], [4.355, 11.201, 0.916], [5.518, 5.02, 2.025], [2.011, 1.634, 6.201], [9.554, 10.024, 2.694], [1.634, 3.806, 0.06], [0.992, 5.611, 5.172], [0.031, 11.256, 5.083], [5.236, 6.26, 8.323], [4.996, 11.064, 3.645], [7.443, 1.061, 10.455], [2.253, 6.835, 0.562], [9.391, 0.809, 6.535], [0.756, 4.223, 7.427], [4.036, 8.264, 10.317], [9.64, 9.252, 6.556], [11.144, 6.935, 7.337], [9.02, 5.806, 7.023], [0.589, 3.059, 2.756], [3.958, 5.263, 11.051], [7.607, 4.613, 3.791], [1.907, 11.172, 3.418], [10.38, 0.931, 2.873], [5.878, 2.356, 0.832], [2.263, 10.642, 10.798], [10.225, 7.738, 1.551], [5.112, 8.259, 4.935], [2.726, 9.221, 1.478], [11.094, 11.056, 8.657], [8.305, 10.598, 8.407]], "Ta": [[10.235, 2.57, 1.859], [6.1, 9.781, 4.351], [2.108, 2.972, 1.712], [6.808, 3.704, 2.36], [10.685, 10.741, 6.884], [4.25, 4.918, 9.111], [5.37, 0.959, 2.07], [2.797, 8.958, 7.072], [2.47, 11.21, 1.42], [1.566, 7.09, 4.083], [7.051, 7.869, 1.257], [3.98, 6.083, 1.568], [9.925, 6.158, 2.665], [5.903, 7.518, 6.538], [0.029, 7.567, 9.163], [2.377, 8.817, 11.034], [7.014, 2.945, 10.537], [10.889, 5.206, 6.33]], "Ti": [[1.808, 5.469, 10.748], [7.688, 11.166, 6.705], [0.009, 10.414, 3.336], [8.854, 7.635, 7.344], [8.543, 0.264, 3.008], [11.092, 1.273, 9.795], [1.9, 2.823, 7.655], [7.694, 5.38, 5.462], [10.288, 9.37, 0.798], [5.704, 8.111, 9.565], [2.008, 0.049, 5.347]]}}, "structure_relaxed_by_dft": {"cubic_cell_side_angstrom": 11.183, "positions_angstrom": {"Nb": [[8.399, 2.53, 6.886], [8.1, 10.551, 10.093]], "O": [[1.346, 10.415, 7.171], [3.13, 4.593, 2.609], [6.883, 1.188, 7.001], [9.856, 3.406, 5.96], [6.378, 9.73, 9.86], [3.029, 7.043, 3.073], [8.261, 8.989, 0.315], [3.319, 10.304, 5.799], [8.428, 2.223, 2.159], [0.266, 8.426, 10.864], [2.378, 5.498, 9.058], [9.678, 5.918, 4.569], [8.414, 3.101, 8.68], [1.815, 8.253, 8.769], [11.15, 5.953, 10.124], [0.475, 8.555, 3.969], [5.79, 5.654, 5.628], [9.886, 10.718, 10.862], [1.064, 1.467, 1.115], [6.442, 7.132, 10.516], [0.465, 6.033, 2.763], [6.938, 7.885, 7.826], [4.468, 8.587, 7.538], [10.695, 0.887, 8.51], [7.54, 7.309, 5.511], [9.098, 7.581, 8.994], [0.448, 10.14, 1.701], [7.449, 11.065, 4.382], [6.921, 8.757, 2.79], [2.249, 7.662, 5.867], [7.219, 3.587, 5.986], [6.33, 9.614, 6.018], [3.331, 1.714, 2.357], [6.987, 0.093, 1.629], [1.557, 2.07, 9.428], [7.928, 6.316, 1.735], [5.767, 3.727, 9.315], [10.246, 2.15, 11.075], [9.948, 4.321, 1.724], [5.091, 7.56, 1.465], [7.755, 4.13, 0.329], [3.523, 3.551, 7.914], [5.899, 2.417, 3.074], [4.043, 0.248, 0.617], [5.529, 5.03, 1.985], [1.935, 1.797, 6.307], [9.365, 9.919, 2.695], [1.574, 3.895, 0.414], [1.029, 5.456, 5.22], [0.041, 10.904, 5.294], [5.001, 6.297, 8.102], [4.816, 10.853, 3.22], [7.52, 1.094, 10.293], [2.325, 6.897, 0.446], [9.212, 0.799, 6.272], [0.566, 4.144, 7.581], [3.984, 8.551, 10.14], [9.244, 9.257, 6.416], [10.861, 6.904, 7.229], [8.767, 5.626, 6.865], [0.583, 3.085, 3.066], [4.033, 5.179, 10.978], [7.82, 4.612, 3.538], [1.777, 11.148, 3.509], [10.233, 0.927, 3.016], [5.914, 2.455, 0.576], [1.695, 10.72, 10.704], [10.02, 7.6, 1.779], [4.923, 8.124, 4.694], [2.791, 9.312, 1.392], [10.755, 9.43, 8.592], [8.425, 10.587, 8.281]], "Ta": [[10.346, 2.443, 1.769], [5.919, 9.635, 4.077], [2.122, 3.165, 2.06], [6.866, 3.743, 2.105], [10.518, 10.65, 7.223], [4.24, 4.908, 9.045], [5.309, 1.04, 1.787], [2.665, 8.93, 7.088], [2.314, 11.176, 1.566], [1.477, 6.97, 4.069], [6.998, 7.733, 1.087], [3.941, 6.103, 1.575], [9.712, 5.923, 2.665], [5.717, 7.424, 6.311], [10.965, 7.569, 9.06], [2.258, 8.816, 10.832], [7.198, 2.979, 10.197], [10.717, 5.106, 6.305]], "Ti": [[1.598, 5.46, 10.655], [7.627, 10.871, 6.46], [11.1, 10.287, 3.5], [8.682, 7.57, 7.132], [8.375, 0.323, 2.852], [0.286, 1.003, 10.205], [1.849, 2.86, 7.81], [7.595, 5.304, 5.294], [10.182, 9.187, 0.939], [5.607, 8.199, 9.309], [1.914, 0.201, 5.47]]}}, "run_times": ["melt and quench on the learned potential PET-MAD-S 1.6 (with VASP's single points, to correct its pressure), 6 runs (96 to 103 atoms): 3,546 to 10,393 s each on 4 vCPUs (AMD EPYC, Intel Xeon).", "r²SCAN+rVV10 relaxation in VASP, 6 runs (96 to 103 atoms): 399 to 3,078 s each on 16 vCPUs (AMD EPYC, Intel Xeon).", "r²SCAN response to a field in VASP, 4 runs (96 to 103 atoms): 2,016 to 2,993 s each on 16 vCPUs (AMD EPYC).", "r²SCAN+rVV10 force constants in VASP, 4 runs (96 to 103 atoms): 631 to 1,153 s each on 16 vCPUs (AMD EPYC).", "r²SCAN+rVV10 elastic constants in VASP, 6 runs (96 to 103 atoms): 1,000 to 1,736 s each on 16 vCPUs (AMD EPYC, Intel Xeon).", "HSE06 levels in VASP, 4 runs (96 to 103 atoms): 230 to 369 s each on 16 vCPUs (AMD EPYC, Intel Xeon).", "r²SCAN optical spectrum in VASP, 4 runs (96 to 103 atoms): 664 to 1,713 s each on 16 vCPUs (AMD EPYC, Intel Xeon).", "r²SCAN response to a field in VASP (again, by damped steps, as the Born charges had missed their sum rule) (103 atoms): 5,090 s on 16 vCPUs (AMD EPYC)."]}